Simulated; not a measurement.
{"material": "P6₃/mmc C(0001) on Pa-3 CuS₂(100)", "family": "joints between two conductors", "design": {"substrate": "CuS2", "film": "C P6_3/mmc", "fit": 1}, "method": "One abrupt interface between two stoichiometric slabs in vacuum, at 0 K, with the film strained to the substrate. Indices are on the axes of each space group's standard setting. Each crystal was relaxed beforehand in r²SCAN+rVV10 in VASP. The learned potential PET-MAD ranked its faces and endings, and with D3 chose the arrangement, and but for magnetic metals and some other magnets set the film's thinning and inner displacements and each slab's far face, which DFT holds as they are. r²SCAN+rVV10 in our DFT code (PAW, 480 eV, dipole correction) relaxed up to 6 Å on each side of the interface, and the same atoms of each slab alone, for up to three pairs of endings. The values are those of the pair with the highest work of separation less the cost of its two cuts, which is the potential's less what the bare slabs gain in DFT.", "check_against_measurements": {"summary": "The works were compared with published values for 30 pairs. The 6 pairs of solid elements, whose values rest on estimated surface energies, were 0.27 J/m² off (root mean square), but the 24 of a metal on a carbide, nitride or boride, mostly measured as liquid drops and then raised by 28% (the median by which the solid metals' calculated surface energies exceed their liquids' measured surface tensions), were 1.3 J/m² too high on average, and their differences hardly beat predicting none (1.15 against 1.26 J/m²). The work functions of 41 faces, nearly all of elements, were 0.31 eV off, and 0.11 eV too low on average. Works between other compounds, and the distance, are unchecked. About a fifth of the library was added after this comparison: most of its magnets, ordered alloys and semimetals, every crystal of over 24 atoms, and those with Pr, Nd or a noble gas.", "properties": {"work of separation": {"bar": "missed, with an error in a change of 1.18 J/m², against a bar of 0.45 and 1.44 for predicting no change", "least_change_taken_as_resolved": "1.45 J/m²"}, "contact potential": {"bar": "missed, with an error in a change of 0.41 eV, against a bar of 0.30 and 0.82 for predicting no change", "least_change_taken_as_resolved": "0.45 eV"}}}, "warnings": ["Nothing tests how far the two crystals would react in time, or whether this interface could be grown. Other faces, endings or oxygen contents can give very different values."], "caution": "Some of these results are doubtful; see the notes after them.", "substrate": {"formula": "CuS2", "space_group": "Pa-3", "lattice_lengths_A": [5.761, 5.761, 5.761], "face": "(100)", "cells_in_the_ending": 1, "outer_planes_before_relaxing": "S₂, Cu₂ at 0.6 Å, S₂ at 1.2 Å, S₂ at 2.9 Å", "on_the_relaxed_bare_face": "each element's outermost atom lies at a depth of 0.0 Å for S and 0.7 Å for Cu", "bare_work_function_eV": 5.31}, "film": {"formula": "C", "space_group": "P6_3/mmc", "lattice_lengths_A": [2.456, 2.456, 6.64], "face": "(0001)", "cells_in_the_ending": 1, "outer_planes_before_relaxing": "C₂, C₂ at 3.3 Å", "note": "The lattice lengths are the unstrained crystal's, and the bare levels the strained film's.", "bare_work_function_eV": 4.05}, "fit": "20 cells of C(0001) on 3 of CuS₂(100), with [1-100] along [011], in 99.6 Å² and 232 atoms; the film is strained by −0.5% and −4.2% in the plane and −0.5% along its normal", "values": {"work_of_separation_J_per_m2": 0.34, "shortest_distance_across_A": 3.27, "contact_potential_eV": -1.26}, "standard_errors": {"contact_potential_eV": 0.16}, "definitions": {"work_of_separation_J_per_m2": "The energy to part the interface into two relaxed slabs, with the film still strained.", "shortest_distance_across_A": "The shortest distance between an atom of the substrate and one of the film.", "contact_potential_eV": "The film's work function less the substrate's, on the bare faces that join.", "standard_errors": "Rough allowances for tied endings, a field in a slab, charge in r²SCAN's bands or a semimetal's gap on the k-mesh. They aren't statistical, and leave out the method's own error."}, "search": ["the learned potential PET-MAD, with D3's dispersion, relaxed 32 placings, and has a work of separation of 0.30 J/m² for this one", "CuS₂ ends, before relaxing and in one cell of its face, in S₂, Cu₂ at 0.6 Å, S₂ at 1.2 Å, S₂ at 2.9 Å", "C ends, before relaxing and in one cell of its face, in C₂, C₂ at 3.3 Å"], "other_endings": [], "bonding": "shortest distance across 3.27 Å (C–S, the film's atom first); contacts within 1.17 times their covalent radii and 0.7 Å of both atoms' shortest: none", "structure": {"cell_A": [[5.761, 5.761, 0.0], [-11.521, 5.761, 0.0], [0.0, 0.0, 38.4]], "symbols": "S S Cu Cu S S S S Cu Cu S S S S Cu Cu S S S S Cu Cu S S S S Cu Cu S S S S Cu Cu S S S S Cu Cu S S S S Cu Cu S S S S Cu Cu S S S S Cu Cu S S S S Cu Cu S S S S Cu Cu S S C C C C C C C C C C C C C C C C C C C C C C C C C C C C C C C C C C C C C C C C C C C C C C C C C C C C C C C C C C C C C C C C C C C C C C C C C C C C C C C C C C C C C C C C C C C C C C C C C C C C C C C C C C C C C C C C C C C C C C C C C C C C C C C C C C C C C C C C C C C C C C C C C C C C C C C C C C C C C C C C", "substrate_atoms": 72, "positions_from_the_learned_potential_A": [[-2.27, 9.37, 7.4], [-0.62, 6.49, 7.4], [-5.87, 8.71, 8.19], [-2.78, 5.83, 8.19], [-3.48, 8.13, 8.46], [-5.17, 11.01, 8.46], [-8.04, 5.16, 10.37], [-0.6, 8.03, 10.37], [-5.74, 5.76, 10.87], [-2.91, 8.64, 10.87], [-3.47, 6.35, 11.5], [-5.17, 9.23, 11.49], [-2.3, 9.23, 13.19], [-0.59, 6.35, 13.19], [-5.79, 8.63, 13.82], [-2.85, 5.75, 13.83], [-3.49, 8.03, 14.31], [-5.16, 10.91, 14.32], [-8.04, 5.24, 16.24], [-0.61, 8.12, 16.23], [-5.65, 5.83, 16.49], [-3.0, 8.71, 16.48], [-3.51, 6.5, 17.27], [-5.15, 9.36, 17.28], [3.49, 3.61, 7.4], [-6.38, 6.49, 7.4], [-0.11, 2.95, 8.19], [-8.54, 5.83, 8.19], [2.28, 2.37, 8.46], [0.6, 5.25, 8.46], [3.48, 5.16, 10.37], [-6.37, 8.03, 10.37], [-11.5, 5.76, 10.87], [2.85, 2.88, 10.87], [-9.23, 6.35, 11.5], [0.59, 3.47, 11.49], [3.46, 3.47, 13.2], [-6.35, 6.34, 13.19], [-0.03, 2.87, 13.82], [-8.62, 5.75, 13.83], [-9.25, 8.03, 14.32], [0.61, 5.15, 14.32], [3.49, 5.24, 16.25], [-6.37, 8.12, 16.22], [-11.42, 5.83, 16.5], [2.75, 2.95, 16.5], [-9.26, 6.49, 17.29], [0.6, 3.61, 17.29], [-2.27, 3.61, 7.4], [-0.62, 0.73, 7.4], [-5.87, 2.95, 8.19], [2.98, 5.83, 8.19], [-3.48, 2.37, 8.46], [-5.17, 5.25, 8.46], [-2.28, 5.16, 10.37], [-0.6, 2.27, 10.37], [0.02, 5.76, 10.87], [-2.91, 2.88, 10.87], [2.29, 6.35, 11.5], [-5.17, 3.47, 11.49], [-2.3, 3.47, 13.2], [-0.59, 0.58, 13.2], [-0.03, 8.63, 13.82], [2.91, 5.75, 13.83], [-3.49, 2.27, 14.32], [-5.16, 5.15, 14.32], [-2.28, 5.25, 16.23], [-0.62, 2.36, 16.23], [0.11, 5.83, 16.49], [-3.0, 2.95, 16.49], [2.26, 6.49, 17.29], [-5.14, 3.61, 17.28], [-5.79, 10.11, 31.0], [-10.58, 5.32, 31.0], [-5.8, 10.09, 27.44], [5.33, 5.67, 27.44], [-5.77, 10.15, 23.95], [-10.57, 5.36, 23.97], [-5.81, 10.16, 20.5], [5.31, 5.73, 20.51], [4.0, 6.08, 31.0], [-0.79, 1.28, 31.0], [3.99, 6.06, 27.44], [-2.16, 1.64, 27.44], [4.02, 6.12, 23.95], [-0.77, 1.33, 23.96], [3.98, 6.12, 20.49], [-2.17, 1.7, 20.51], [0.55, 0.89, 31.0], [1.51, 1.86, 31.0], [0.53, 0.87, 27.44], [0.14, 2.21, 27.44], [0.56, 0.94, 23.97], [1.53, 1.91, 23.99], [0.52, 0.94, 20.57], [0.13, 2.28, 20.58], [-8.67, 7.23, 31.0], [-7.7, 8.2, 31.0], [-8.68, 7.21, 27.44], [2.45, 2.79, 27.44], [-8.66, 7.27, 23.98], [-7.69, 8.24, 23.96], [-8.7, 7.28, 20.58], [2.44, 2.85, 20.56], [-0.03, 7.23, 31.0], [-4.82, 2.44, 31.0], [-0.04, 7.21, 27.44], [-0.43, 8.55, 27.44], [-0.01, 7.28, 23.97], [-4.8, 2.48, 23.97], [-0.05, 7.27, 20.57], [-0.45, 8.6, 20.58], [-3.49, 2.04, 31.0], [-2.52, 3.01, 31.0], [-3.5, 2.03, 27.44], [-3.89, 3.36, 27.44], [-3.47, 2.09, 23.96], [-2.5, 3.06, 23.96], [-3.51, 2.09, 20.52], [-3.9, 3.43, 20.55], [-1.18, 2.62, 31.0], [-0.22, 3.59, 31.0], [-1.2, 2.6, 27.44], [-1.59, 3.94, 27.44], [-1.16, 2.67, 23.97], [-0.2, 3.63, 23.98], [-1.2, 2.67, 20.53], [-1.6, 4.01, 20.54], [1.12, 3.2, 31.0], [2.09, 4.16, 31.0], [1.11, 3.18, 27.44], [0.72, 4.52, 27.44], [1.14, 3.25, 23.98], [2.11, 4.21, 23.97], [1.1, 3.24, 20.59], [0.71, 4.58, 20.58], [3.43, 3.77, 31.0], [4.39, 4.74, 31.0], [3.41, 3.76, 27.44], [3.02, 5.09, 27.44], [3.45, 3.82, 23.95], [4.41, 4.78, 23.94], [3.4, 3.82, 20.5], [3.01, 5.15, 20.5], [-1.76, 8.96, 31.0], [-6.55, 4.16, 31.0], [-1.77, 8.94, 27.44], [-7.92, 4.52, 27.44], [-1.74, 9.01, 23.98], [-6.53, 4.21, 23.98], [-1.78, 9.0, 20.57], [-7.94, 4.58, 20.58], [-5.22, 3.77, 31.0], [-4.25, 4.74, 31.0], [-5.23, 3.76, 27.44], [-5.62, 5.09, 27.44], [-5.2, 3.82, 23.97], [-4.23, 4.79, 23.96], [-5.24, 3.82, 20.58], [-5.63, 5.15, 20.55], [-2.91, 4.35, 31.0], [-1.94, 5.32, 31.0], [-2.92, 4.33, 27.44], [-3.31, 5.67, 27.44], [-2.89, 4.4, 23.96], [-1.92, 5.36, 23.97], [-2.94, 4.39, 20.54], [-3.32, 5.73, 20.54], [-0.61, 4.92, 31.0], [0.36, 5.89, 31.0], [-0.62, 4.91, 27.44], [-1.01, 6.24, 27.44], [-0.59, 4.97, 23.98], [0.38, 5.94, 23.97], [-0.63, 4.97, 20.56], [-1.02, 6.31, 20.57], [1.7, 5.5, 31.0], [2.67, 6.47, 31.0], [1.69, 5.48, 27.44], [1.29, 6.82, 27.44], [1.72, 5.55, 23.96], [2.69, 6.52, 23.95], [1.68, 5.54, 20.54], [1.29, 6.88, 20.55], [-9.25, 4.92, 31.0], [-8.28, 5.89, 31.0], [-9.26, 4.91, 27.44], [-9.65, 6.24, 27.44], [-9.23, 4.97, 23.98], [-8.27, 5.94, 23.98], [-9.27, 4.97, 20.58], [-9.67, 6.31, 20.61], [-6.94, 5.5, 31.0], [-5.98, 6.47, 31.0], [-6.96, 5.48, 27.44], [-7.35, 6.82, 27.44], [-6.93, 5.55, 23.98], [-5.96, 6.51, 23.96], [-6.97, 5.55, 20.55], [-7.36, 6.88, 20.53], [-4.64, 6.08, 31.0], [-3.67, 7.04, 31.0], [-4.65, 6.06, 27.44], [-5.04, 7.4, 27.44], [-4.62, 6.12, 23.95], [-3.65, 7.09, 23.96], [-4.66, 6.12, 20.52], [-5.05, 7.46, 20.48], [-2.33, 6.65, 31.0], [-1.37, 7.62, 31.0], [-2.35, 6.64, 27.44], [-2.74, 7.97, 27.44], [-2.32, 6.7, 23.97], [-1.35, 7.67, 23.98], [-2.36, 6.7, 20.55], [-2.75, 8.03, 20.55], [-6.37, 7.81, 31.0], [-5.4, 8.77, 31.0], [-6.38, 7.79, 27.44], [-6.77, 9.12, 27.44], [-6.35, 7.85, 23.95], [-5.38, 8.82, 23.95], [-6.39, 7.85, 20.48], [-6.78, 9.19, 20.48], [-4.06, 8.38, 31.0], [-3.1, 9.35, 31.0], [-4.08, 8.36, 27.44], [-4.47, 9.7, 27.44], [-4.05, 8.43, 23.96], [-3.08, 9.39, 23.97], [-4.08, 8.42, 20.51], [-4.47, 9.76, 20.54]], "relaxed_positions_A": [[-2.27, 9.37, 7.4], [-0.62, 6.49, 7.4], [-5.87, 8.71, 8.19], [-2.78, 5.83, 8.19], [-3.48, 8.13, 8.46], [-5.17, 11.01, 8.46], [-8.04, 5.16, 10.37], [-0.6, 8.03, 10.37], [-5.74, 5.76, 10.87], [-2.91, 8.64, 10.87], [-3.47, 6.35, 11.5], [-5.17, 9.23, 11.49], [-2.3, 9.22, 13.19], [-0.59, 6.35, 13.21], [-5.78, 8.64, 13.8], [-2.86, 5.76, 13.81], [-3.48, 8.04, 14.33], [-5.16, 10.91, 14.33], [-8.04, 5.25, 16.22], [-0.6, 8.12, 16.24], [-5.68, 5.81, 16.55], [-2.96, 8.7, 16.54], [-3.52, 6.5, 17.26], [-5.12, 9.37, 17.27], [3.49, 3.61, 7.4], [-6.38, 6.49, 7.4], [-0.11, 2.95, 8.19], [-8.54, 5.83, 8.19], [2.28, 2.37, 8.46], [0.6, 5.25, 8.46], [3.48, 5.16, 10.37], [-6.37, 8.03, 10.37], [-11.5, 5.76, 10.87], [2.85, 2.88, 10.87], [-9.23, 6.35, 11.5], [0.59, 3.47, 11.49], [3.46, 3.46, 13.19], [-6.35, 6.35, 13.2], [-0.02, 2.88, 13.8], [-8.62, 5.76, 13.81], [-9.24, 8.04, 14.33], [0.6, 5.15, 14.33], [3.48, 5.25, 16.23], [-6.36, 8.12, 16.24], [-11.43, 5.81, 16.56], [2.8, 2.94, 16.55], [-9.27, 6.49, 17.27], [0.64, 3.62, 17.28], [-2.27, 3.61, 7.4], [-0.62, 0.73, 7.4], [-5.87, 2.95, 8.19], [2.98, 5.83, 8.19], [-3.48, 2.37, 8.46], [-5.17, 5.25, 8.46], [-2.28, 5.16, 10.37], [-0.6, 2.27, 10.37], [0.02, 5.76, 10.87], [-2.91, 2.88, 10.87], [2.29, 6.35, 11.5], [-5.17, 3.47, 11.49], [-2.3, 3.46, 13.19], [-0.59, 0.59, 13.21], [-0.02, 8.64, 13.8], [2.9, 5.76, 13.81], [-3.48, 2.28, 14.33], [-5.16, 5.15, 14.32], [-2.28, 5.25, 16.23], [-0.6, 2.36, 16.25], [0.09, 5.82, 16.56], [-2.96, 2.94, 16.55], [2.25, 6.49, 17.27], [-5.12, 3.61, 17.27], [-5.91, 10.04, 30.77], [-10.7, 5.25, 30.77], [-5.92, 10.03, 27.21], [5.21, 5.6, 27.21], [-5.73, 10.2, 23.84], [-10.53, 5.41, 23.86], [-5.85, 10.11, 20.48], [5.28, 5.69, 20.47], [3.88, 6.01, 30.77], [-0.91, 1.22, 30.77], [3.87, 5.99, 27.21], [-2.28, 1.57, 27.21], [4.06, 6.17, 23.85], [-0.74, 1.37, 23.86], [3.94, 6.08, 20.46], [-2.21, 1.66, 20.47], [0.43, 0.83, 30.77], [1.39, 1.79, 30.77], [0.41, 0.81, 27.21], [0.02, 2.15, 27.21], [0.6, 0.98, 23.87], [1.57, 1.95, 23.88], [0.49, 0.89, 20.52], [0.1, 2.23, 20.53], [-8.79, 7.16, 30.77], [-7.82, 8.13, 30.77], [-8.8, 7.14, 27.21], [2.33, 2.72, 27.21], [-8.61, 7.32, 23.88], [-7.65, 8.29, 23.86], [-8.73, 7.23, 20.54], [2.4, 2.81, 20.53], [-0.15, 7.16, 30.77], [-4.94, 2.37, 30.77], [-0.16, 7.14, 27.21], [-0.55, 8.48, 27.21], [0.03, 7.32, 23.86], [-4.77, 2.53, 23.86], [-0.08, 7.23, 20.5], [-0.48, 8.57, 20.51], [-3.61, 1.98, 30.77], [-2.64, 2.95, 30.77], [-3.62, 1.96, 27.21], [-4.01, 3.3, 27.21], [-3.43, 2.14, 23.85], [-2.46, 3.1, 23.86], [-3.54, 2.05, 20.49], [-3.94, 3.38, 20.51], [-1.3, 2.55, 30.77], [-0.33, 3.52, 30.77], [-1.31, 2.54, 27.21], [-1.7, 3.87, 27.21], [-1.12, 2.71, 23.86], [-0.16, 3.68, 23.87], [-1.24, 2.62, 20.5], [-1.63, 3.96, 20.5], [1.0, 3.13, 30.77], [1.97, 4.1, 30.77], [0.99, 3.11, 27.21], [0.6, 4.45, 27.21], [1.18, 3.29, 23.87], [2.15, 4.26, 23.86], [1.06, 3.2, 20.55], [0.67, 4.54, 20.52], [3.31, 3.71, 30.77], [4.28, 4.67, 30.77], [3.3, 3.69, 27.21], [2.9, 5.03, 27.21], [3.48, 3.86, 23.85], [4.45, 4.83, 23.84], [3.37, 3.77, 20.48], [2.98, 5.11, 20.47], [-1.88, 8.89, 30.77], [-6.67, 4.1, 30.77], [-1.89, 8.87, 27.21], [-8.04, 4.45, 27.21], [-1.7, 9.05, 23.87], [-6.49, 4.26, 23.87], [-1.81, 8.96, 20.5], [-7.97, 4.54, 20.51], [-5.33, 3.71, 30.77], [-4.37, 4.67, 30.77], [-5.35, 3.69, 27.21], [-5.74, 5.03, 27.21], [-5.16, 3.86, 23.86], [-4.19, 4.83, 23.86], [-5.28, 3.78, 20.53], [-5.66, 5.11, 20.52], [-3.03, 4.28, 30.77], [-2.06, 5.25, 30.77], [-3.04, 4.26, 27.21], [-3.43, 5.6, 27.21], [-2.85, 4.44, 23.86], [-1.88, 5.41, 23.86], [-2.97, 4.35, 20.5], [-3.36, 5.68, 20.51], [-0.72, 4.86, 30.77], [0.24, 5.83, 30.77], [-0.74, 4.84, 27.21], [-1.13, 6.18, 27.21], [-0.55, 5.02, 23.87], [0.42, 5.98, 23.86], [-0.66, 4.93, 20.51], [-1.06, 6.27, 20.5], [1.58, 5.43, 30.77], [2.55, 6.4, 30.77], [1.57, 5.42, 27.21], [1.18, 6.75, 27.21], [1.76, 5.59, 23.86], [2.72, 6.56, 23.85], [1.64, 5.5, 20.5], [1.25, 6.84, 20.49], [-9.37, 4.86, 30.77], [-8.4, 5.83, 30.77], [-9.38, 4.84, 27.21], [-9.77, 6.18, 27.21], [-9.19, 5.01, 23.87], [-8.22, 5.98, 23.87], [-9.3, 4.93, 20.52], [-9.7, 6.26, 20.55], [-7.06, 5.43, 30.77], [-6.09, 6.4, 30.77], [-7.07, 5.42, 27.21], [-7.47, 6.75, 27.21], [-6.89, 5.59, 23.87], [-5.92, 6.56, 23.86], [-7.0, 5.5, 20.51], [-7.39, 6.84, 20.51], [-4.76, 6.01, 30.77], [-3.79, 6.98, 30.77], [-4.77, 5.99, 27.21], [-5.16, 7.33, 27.21], [-4.58, 6.17, 23.86], [-3.61, 7.13, 23.85], [-4.69, 6.08, 20.51], [-5.09, 7.41, 20.48], [-2.45, 6.59, 30.77], [-1.49, 7.55, 30.77], [-2.47, 6.57, 27.21], [-2.86, 7.91, 27.21], [-2.28, 6.74, 23.86], [-1.31, 7.71, 23.86], [-2.39, 6.65, 20.5], [-2.78, 7.99, 20.49], [-6.49, 7.74, 30.77], [-5.52, 8.71, 30.77], [-6.5, 7.72, 27.21], [-6.89, 9.06, 27.21], [-6.31, 7.9, 23.85], [-5.34, 8.86, 23.84], [-6.42, 7.8, 20.48], [-6.81, 9.14, 20.47], [-4.18, 8.31, 30.77], [-3.21, 9.28, 30.77], [-4.19, 8.3, 27.21], [-4.58, 9.63, 27.21], [-4.0, 8.47, 23.85], [-3.04, 9.44, 23.86], [-4.12, 8.38, 20.48], [-4.51, 9.72, 20.49]], "largest_force_eV_per_A": 0.124}, "notes_on_the_results": {"warnings": ["C has few states at its Fermi level, which its faces, strain or doping can therefore move, and it's calculated without spin–orbit coupling. On this k-mesh its slab shows a gap of 0.33 eV, within which that level is unsure, and the standard errors allow half of it."]}, "run_times": ["structure search with the learned potential PET-MAD and D3 (232 atoms): 1,165 s on 16 vCPUs (AMD EPYC).", "r²SCAN+rVV10 relaxation of a slab in our DFT code, 3 runs (72 to 232 atoms): 31 to 521 s each on 16 vCPUs (AMD EPYC).", "r²SCAN+rVV10 single point of a slab in our DFT code (232 atoms): 487 s on 60 vCPUs (AMD EPYC).", "r²SCAN+rVV10 single point of a slab in our DFT code, 2 runs (72 to 160 atoms): 132 to 300 s each on 16 vCPUs (AMD EPYC, Intel Xeon)."]}